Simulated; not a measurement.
{"formula": "Sr4BiSbO", "space_group": "I4mm", "property": "electric field gradients and quadrupole couplings", "method": {"name": "r²SCAN+rVV10", "program": "dft", "known_error": "In our tests on 74 crystals, 83 quadrupole couplings of various elements lay typically 10% from the measured ones, and within 25% four times in five, though small ones can be far off."}, "notes": ["The gradients are for atoms at rest. Vzz is the tensor's principal value of largest size. A coupling is the size of eQVzz/h, for the isotope's tabulated quadrupole moment Q (Stone, IAEA, INDC(NDS)-0833, 2021, and for Bi arXiv:2503.19488). A site's number counts its element's sites in the structure's order. The gradients are calculated with harder PAW data than usual, which can change the gradients at elements other than Bi by about a tenth.", "Spin–orbit coupling is left out, which can move the gradients at and beside Bi and Sb. In our tests it moved some heavy elements' by next to nothing, and Bi's in Bi₂Se₃ by over half.", "The remaining notes are on the crystal's structure and ground state.", "Without spin–orbit coupling, the gap in r²SCAN+rVV10 of a compound of Pb, Bi or Po can be far wider than the real one, as it is in PbTe and Bi₂Te₃.", "With spin–orbit coupling a gap in r²SCAN+rVV10 is usually too narrow, so it needn't be nearer the real one than the gap without."], "structure": {"cell": {"a": 4.967, "c": 17.503}, "sites": [["Sr", "2a", 0, 0, 0], ["Sr", "2a", 0, 0, 0.3391], ["Sr", "4b", 0, 0.5, 0.1612], ["Bi", "2a", 0, 0, 0.8021], ["Sb", "2a", 0, 0, 0.5263], ["O", "2a", 0, 0, 0.1493]], "relaxed_in": "r²SCAN+rVV10", "starting_structure": "a calculated one, made by putting other elements into a structure from the Materials Project or the Crystallography Open Database and relaxing it with the learned potential PET-OMat"}, "values": {"sites": {"Sr1": {"Vzz_1e21_V_per_m2": -4.0, "asymmetry": 0.0, "isotope": "87Sr", "quadrupole_coupling_size_MHz": 29.5, "highest_NQR_line_MHz": 4.92}, "Sr2": {"Vzz_1e21_V_per_m2": 0.74, "asymmetry": 0.0, "isotope": "87Sr", "quadrupole_coupling_size_MHz": 5.49, "highest_NQR_line_MHz": 0.915}, "Sr3": {"Vzz_1e21_V_per_m2": -10.5, "asymmetry": 0.26, "isotope": "87Sr", "quadrupole_coupling_size_MHz": 77.5, "highest_NQR_line_MHz": 12.8}, "Bi": {"Vzz_1e21_V_per_m2": -5.95, "asymmetry": 0.0, "Vzz_axis": "along c (towards a neighbouring Sr)", "isotope": "209Bi", "quadrupole_coupling_size_MHz": 60.7, "highest_NQR_line_MHz": 10.1}, "Sb": {"Vzz_1e21_V_per_m2": -2.92, "asymmetry": 0.0, "isotope": "121Sb", "quadrupole_coupling_size_MHz": 38.3, "highest_NQR_line_MHz": 11.5}, "O": {"Vzz_1e21_V_per_m2": 3.27, "asymmetry": 0.0, "isotope": "17O", "quadrupole_coupling_size_MHz": 2.02, "highest_NQR_line_MHz": 0.607}}}, "ground_state": {"method": "r²SCAN+rVV10", "program": "dft", "energy_above_hull_meV_per_atom": 0, "magnetic_order": "none"}, "notes_on_the_results": {"notes": ["By Löwdin's projections, Bi's p orbital along the axis of Vzz holds 1.35 electrons, and the two across it 1.33 each on average. These counts move charge from anions to cations, so they compare only between sites with like neighbours, and to about 0.03 electron. In our tests an imbalance of under 0.2 electron followed the gradient poorly."]}, "run_times": {"this_property": ["r²SCAN+rVV10 single point with electric field gradients (7 atoms, 243 k-points, 800 eV cutoff): 53 s on 4 vCPUs (AMD EPYC).", "r²SCAN+rVV10 single point (7 atoms, 243 k-points): 21 s on 4 vCPUs (AMD EPYC).", "Together these used 4.9 vCPU-minutes."]}}